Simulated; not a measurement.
{"title": "F• breaking the last Si–Si back bond of (*Si)SiCl₃, on Si(100)-(2×1), with one Cl on each dimer atom (after 2 Cl₂)", "sort": "a radical's attack on the last back bond", "process": "chemical etching, by neutral molecules or atoms in a vacuum, with no ions, light or solvent", "equation": "(*Si)SiCl₃ + F(g) → *Si• + SiCl₃F(g)", "notation": "A star marks an atom that is bound to the rest of the solid, a dot a dangling bond, and (g) one molecule or atom in the gas.", "surface": "Si(100)-(2×1), with one Cl on each dimer atom. The surface had already been through (*Si)₂(*SiCl)SiCl + Cl₂(g) → (*Si)₂SiCl₂ + *SiCl₂. Then came (*Si)₂SiCl₂ + Cl₂(g) → (*Si)SiCl₃ + *SiCl. Each earlier step gave the lowest such product that a search found, whatever its barrier.", "molecules": ["F, fluorine atom"], "series": [{"series": "A radical breaks one of a surface atom's bonds (the surface: Si(100)-(2×1), with one Cl on each dimer atom; the site: 1; the bond: to *Si (a back bond); the atom's end groups: Cl₃; the atom's bonds to the solid: 1; the atom that the radical attacks: the reacting one; the earlier steps: 2 × Cl₂)", "what_changes": "the etchant", "here": "F"}, {"series": "A radical breaks one of a surface atom's bonds (the etchant: F; the atom's end groups: Cl₃; the atom's bonds to the solid: 1; the atom that the radical attacks: the reacting one; the earlier steps: 2 × Cl₂; the kind of bond: one to the solid)", "what_changes": "the surface and its site", "here": "Si(100)-(2×1), with one Cl on each dimer atom; site 1; (*Si)SiCl₃; bond to *Si (a back bond)"}, {"series": "A radical breaks one of a surface atom's bonds (the etchant: F; the surface: Si(100)-(2×1), with one Cl on each dimer atom; the site: 1; the atom's end groups at first: Cl; the atom that the radical attacks: the reacting one; the kind of bond: one to the solid; the earlier steps' gas: Cl₂)", "what_changes": "the number of earlier steps on that atom", "here": "2, (*Si)SiCl₃, bond to *Si (a back bond)"}], "method": {"slab": "The slab was cut from the bulk crystal, with 7 atomic layers and an H-capped back. The lowest 2 layers and their H are held. For this record DFT relaxed all but the 32 held atoms of the slab's 84 (Si₅₆H₁₆Cl₁₂), in a periodic cell of 10.87 by 10.87 Å at 90° (1.18 nm²) that is 27.5 Å high.", "dft": "Plane-wave PAW DFT, with a cutoff of 570 eV (around which the plane waves fade out), a 2×2 mesh of k-points shifted from Γ by 0.5 and 0.5 of a step, Gaussian smearing of 0.01 eV and a dipole correction. Each gas is one molecule in a box, at the same cutoff. Structures were converged on r²SCAN+rVV10's own forces, to 0.03 eV/Å unless a doubt says otherwise, by our optimiser, in which a learned potential only chooses the next point. Each energy is then a single point with a search for lower electronic states, magnetic ones included. The values in HSE06-D3(BJ), rev-vdW-DF2 and RPBE are such single points on r²SCAN+rVV10's structures, and not those methods' own minima or saddles. RPBE has no dispersion term, so can put a state that dispersion binds, as it does a large adsorbed molecule, far too high.", "search": "Paths were searched with the potential PET-MAD (PET-MAD-S 1.6, learned from r²SCAN without spin), with D3(BJ) added. From 1 choice of reacting atoms it relaxed 80 poses with the bonds half made, tried to climb from 1 of them to saddles, and drove the bonds from 10 other starts, and found 10 paths, repeats included. The lowest paths, if any, were then tried in DFT. A lower path, or another reaction altogether, may exist. Any barrier between the gas and the path's start wasn't searched for in DFT. Beside those counts, a second search from 21 new starts, with another learned potential, offered DFT no further path. Paths that begin after some other reaction were refused. The lowest product was also sought by a second search, from new starts. Those searches gave DFT a path over a saddle, with its top at -0.48 eV from the reactants apart in r²SCAN+rVV10. In a further try DFT led the etchant to the bond along 5 open lines, which PET-MAD had helped to choose. On a line, one of the etchant's atoms was held near points 0.2 Å apart while the rest relaxed roughly, and was then let go. Saddles were sought freely from the humps of any line that ended as asked. Of 5 starts, 5 gave the step's new bonds with no other change, and none took the etchant to another atom or bond. The path that is given came from that try.", "zero_point_terms": "They are harmonic, from the vibrations of 9 atoms at and around the reacting bonds, with all the others held.", "warnings": "The optimiser's points go through the program's interface for dynamics, which can warn of a trajectory's energy whenever the search jumps to an unrelated structure. A real change of electronic state at a given structure shows against its single point, and is then listed as a doubt."}, "known_errors": ["For five abstractions of H from silanes and germane by H or Br atoms in the gas, whose measured activation energies are 0.03 to 0.22 eV, r²SCAN+rVV10 and HSE06-D3(BJ) gave no barrier, and CCSD(T) on r²SCAN+rVV10's paths was 67% too low, so all missed our mark. The highest step of one atom's removal didn't predict the measured activation energies of eight whole etches of Si and SiO₂, and missed our mark. Three of those, all by halogens or their atoms, had a stage for which no path to a stable product was found, and the other five were off by 0.8 eV on average (about 80%).", "In a random 44 steps with a whole barrier, a harder search from another seed moved that by a mean 0.04 eV (3%), and lowered no highest saddle by over 0.05 eV, but in two it found only a barrier 0.3 or 0.5 eV (5 or 48%) higher. Of eight with a partial or stray path, it lowered one by 1.05 eV (75% of those barriers' mean). Of 11 with no barrier, it gave a saddle in one. ", "Energies are electronic ones, extrapolated to no smearing, with no zero-point, thermal or entropy terms and no spin–orbit coupling. They hold for this slab and coverage, and the slab's size wasn't varied for this case.", "A surface that earlier steps prepared may not be in its lowest form. ", "The earlier steps leave the group in a pit, where its neighbours' new atoms can press on it, and its leaving relieves that strain. "], "doubts": ["Semilocal DFT spreads an unpaired electron too widely, which usually lowers a radical's barriers, and can remove them.", "Some of these results are doubtful; see the notes after them."], "reacting_bonds": {"mechanism_searched": "The radical binds to the reacting Si atom, and the bond parts. An attack on the bond's other atom is another step.", "site_and_mechanism": "directly", "bonds_to_form": ["Si49–F85"], "bonds_to_break": ["Si49–Si41"]}, "outcome": "No barrier was found along this path. DFT followed it to the reacted state. It starts 0.29 eV below the reactants apart, with the gas's nearest atom 3.5 Å from one of the surface's. The etchant was led in along one line, and was let go 2.2 Å from the atom at which it was aimed. From any point to a later one the energy rose by no more than 0.01 eV. The step's largest rise is from the path's end to the products apart. A free etchant may well be drawn to another atom first.", "values": [{"quantity": "barrier from the path's start to its end", "definition": "No saddle was found, in r²SCAN+rVV10. The other methods didn't test that.", "eV": {"r²SCAN+rVV10": 0.0}}, {"quantity": "largest rise", "definition": "Each method's own largest rise from one state to a later one, between the reactants and the products, among the states that it calculated. In r²SCAN+rVV10 it's from the path's end to the products apart.", "eV": {"r²SCAN+rVV10": 0.31, "HSE06-D3(BJ)": 0.39, "rev-vdW-DF2": 0.29, "RPBE": 0.0}, "agreement": "The slab's 3 methods with dispersion span 0.10 eV, or 32% of r²SCAN+rVV10's value.", "zero_point_term_to_add_eV": {"r²SCAN+rVV10": -0.01}}, {"quantity": "reaction energy", "definition": "The energy of the products apart less that of the reactants apart. It's negative where the step releases energy. The surface after was relaxed from this path's end, and may not be in its lowest form.", "eV": {"r²SCAN+rVV10": -6.43, "HSE06-D3(BJ)": -6.03, "rev-vdW-DF2": -6.37, "RPBE": -7.89}, "agreement": "The slab's 3 methods with dispersion agree on the sign, and span 0.40 eV, or 6% of r²SCAN+rVV10's value. RPBE, without dispersion, has the same sign as r²SCAN+rVV10.", "zero_point_term_to_add_eV": {"r²SCAN+rVV10": 0.06}}, {"quantity": "reaction energy before anything leaves", "definition": "The energy of the path's end less that of the reactants apart.", "eV": {"r²SCAN+rVV10": -6.74, "HSE06-D3(BJ)": -6.42, "rev-vdW-DF2": -6.66, "RPBE": -7.7}, "agreement": "The slab's 3 methods with dispersion agree on the sign, and span 0.32 eV, or 5% of r²SCAN+rVV10's value. RPBE, without dispersion, has the same sign as r²SCAN+rVV10.", "zero_point_term_to_add_eV": {"r²SCAN+rVV10": 0.07}}, {"quantity": "desorption energy of what leaves", "definition": "The energy of the products apart less that of the path's end. It includes the surface's relaxation afterwards, and no barrier to it was searched for.", "eV": {"r²SCAN+rVV10": 0.31, "HSE06-D3(BJ)": 0.39, "rev-vdW-DF2": 0.29, "RPBE": -0.19}, "agreement": "The slab's 3 methods with dispersion agree on the sign, and span 0.10 eV, or 32% of r²SCAN+rVV10's value. RPBE, without dispersion, has the opposite sign to r²SCAN+rVV10.", "zero_point_term_to_add_eV": {"r²SCAN+rVV10": -0.01}}], "notes": ["A separate search over sites and conformers found no product of this equation alone that lies more than 0.05 eV below this path's."], "states": {"about": "All of these are r²SCAN+rVV10's, unless a key names another method. An atom's number is its place in the cell, and a bonded neighbour is any atom within about 1.3 times the sum of the covalent radii, which at a saddle can be a mere contact. Energies count from the surface before the step, with any arriving gas far away. Bader's charges are left out where their basins were doubtful, and on a slab with covalent bonds between like atoms, where their signs can mislead. Löwdin's are on another scale, and are too positive by the electrons that their orbitals miss, as their mean shows. Atoms' moments are Hirshfeld's. A slab's gap and edges are those of the whole thin slab at its k-points, surface states and underside included, so they aren't the material's own. Those points omit Γ, so they can overstate even the slab's gap, and serve only to compare states. Where a molecule has no bound empty level, its LUMO is a state of its box. The dipole is the whole cell's, and is positive where its positive end is on top.", "in_order": [{"state": "the surface before the step", "is": "a minimum", "lengths_Å": {"Si49–Si41": 2.48}, "bonded_neighbours_Å": {"Si41": "Si50 2.38, Si37 2.43, Si34 2.46, Si49 2.48", "Si49": "Cl73 2.06, Cl81 2.06, Cl83 2.07, Si41 2.48"}, "loewdin_charges_e": {"Si41": 0.02, "Si49": 0.86, "mean of all atoms": 0.05}, "gap_eV": {"r²SCAN+rVV10": 1.65, "HSE06-D3(BJ)": 2.11}, "band_edges_from_the_vacuum_eV": {"r²SCAN+rVV10": {"highest_filled": -6.33, "lowest_empty": -4.67}, "HSE06-D3(BJ)": {"highest_filled": -6.65, "lowest_empty": -4.55}}, "dipole_e_Å": -0.72}, {"state": "the arriving gas", "is": "an atom of F", "bonded_neighbours_Å": {"F85": "none"}, "loewdin_charges_e": {"F85": 0.0, "mean of all atoms": 0.0}, "moments_muB": {"molecule": 1.0, "F85": 1.0}}, {"state": "the path's start", "is": "no minimum, but the outer end of the line along which the etchant was led", "energy_eV": -0.29, "lengths_Å": {"Si49–F85": 3.97, "Si49–Si41": 2.48}}, {"state": "the path's end", "is": "a minimum", "energy_eV": -6.74, "lengths_Å": {"Si49–F85": 1.57, "Si49–Si41": 6.63}, "bonded_neighbours_Å": {"Si41": "Si37 2.31, Si50 2.32, Si34 2.34", "Si49": "F85 1.57, Cl81 2.01, Cl83 2.01, Cl73 2.02", "F85": "Si49 1.57"}, "loewdin_charges_e": {"Si41": 0.02, "Si49": 1.43, "F85": -0.46, "mean of all atoms": 0.05}, "moments_muB": {"cell": 1.0, "Si41": 0.51}, "gap_eV": {"r²SCAN+rVV10": 0.91, "HSE06-D3(BJ)": 1.24}, "dipole_e_Å": -0.74}, {"state": "the surface after the step", "is": "a minimum", "bonded_neighbours_Å": {"Si41": "Si37 2.31, Si50 2.32, Si34 2.34"}, "loewdin_charges_e": {"Si41": 0.02, "mean of all atoms": 0.04}, "moments_muB": {"cell": 1.0, "Si41": 0.5}, "gap_eV": {"r²SCAN+rVV10": 0.9, "HSE06-D3(BJ)": 1.23}, "band_edges_from_the_vacuum_eV": {"r²SCAN+rVV10": {"highest_filled": -5.74, "lowest_empty": -4.84}, "HSE06-D3(BJ)": {"highest_filled": -5.97, "lowest_empty": -4.74}}, "dipole_e_Å": -0.64}, {"state": "the leaving gas", "is": "a molecule of SiCl₃F", "lengths_Å": {"Si49–F85": 1.57}, "bonded_neighbours_Å": {"Si49": "F85 1.57, Cl73 2.01, Cl81 2.01, Cl83 2.01", "F85": "Si49 1.57"}, "loewdin_charges_e": {"Si49": 1.44, "F85": -0.46, "mean of all atoms": 0.07}, "homo_lumo_gap_eV": {"r²SCAN+rVV10": 7.46, "HSE06-D3(BJ)": 8.18}}]}, "structures": {"about": "Positions in Å of the reacting groups and the atoms that hold them, with the vacuum along +z. The minima and saddles are r²SCAN+rVV10's. The slab is periodic in its plane, so two bonded atoms may be printed a cell apart.", "the path's start": "Si34 2.80 8.09 12.64; Si37 5.38 5.47 12.47; Si41 4.26 6.82 14.15; Si49 3.64 6.37 16.52; Si50 6.27 7.77 15.02; Cl73 3.24 8.36 16.75; Cl81 5.39 5.77 17.43; Cl83 2.27 5.57 17.83; F85 4.68 8.15 19.91", "the path's end": "Si34 2.74 8.16 12.43; Si37 5.44 5.41 12.26; Si41 4.23 6.82 13.64; Si49 3.48 4.81 19.92; Si50 5.95 7.62 14.98; Cl73 2.47 6.04 18.68; Cl81 5.46 5.06 19.70; Cl83 2.95 2.89 19.60; F85 3.09 5.19 21.40"}, "notes_on_the_results": {"doubts": ["The layer is crowded, with a Cl of the reacting atom 3.04 Å from another atom's, and the energies include that strain or its relief."]}, "run_times": ["search for the lowest product with the learned potential PET-MAD and D3(BJ), 3 runs (82 to 85 atoms): 98 to 240 s each on 16 vCPUs (AMD EPYC, Intel Xeon).", "r²SCAN+rVV10 relaxation, with the learned potential PET-MAD choosing the steps, 9 runs (80 to 84 atoms): 18 to 377 s each on 16 vCPUs (AMD EPYC, Intel Xeon).", "r²SCAN+rVV10 single point, with a search for lower electronic states, 14 runs (80 to 85 atoms): 52 to 1,781 s each on 16 vCPUs (AMD EPYC, AMD EPYC 9755, Intel Xeon, Intel Xeon 6975P-C).", "r²SCAN+rVV10 relaxation of a molecule in the DFT code, with the learned potential PET-MAD choosing the steps, 5 runs (1 to 5 atoms): 10 to 95 s each on 8 vCPUs (AMD EPYC, Intel Xeon).", "r²SCAN+rVV10 single point of a molecule in the DFT code, with a search for lower electronic states, 5 runs (1 to 5 atoms): 13 to 104 s each on 8 vCPUs (AMD EPYC, Intel Xeon).", "relaxations with the learned potential PET-MAD and D3(BJ) (84 atoms): 289 s on 8 vCPUs (AMD EPYC).", "search for the step's paths with the learned potential PET-MAD and D3(BJ) (85 atoms): 351 s on 16 vCPUs (AMD EPYC).", "starts for a second search with the learned potential PET-MAD and D3(BJ) (85 atoms): 120 s on 8 vCPUs (AMD EPYC).", "searches for saddles and their ends with a learned potential, and not DFT (85 atoms): 20 s on one shared H100.", "r²SCAN+rVV10 search for saddles and their ends in the DFT code, with the learned potential PET-MAD choosing the steps (85 atoms): 3,247 s on 16 vCPUs (Intel Xeon).", "first guesses at the step's saddles with the learned potential PET-MAD and D3(BJ) (85 atoms): 163 s on 16 vCPUs (AMD EPYC).", "relaxations with a learned potential, and not DFT (80 atoms): 7 s on one shared H100.", "checks of the proposed structures with the learned potential PET-MAD and D3(BJ) (85 atoms): 55 s on 8 vCPUs (AMD EPYC).", "rev-vdW-DF2 single point of a molecule in the DFT code, with a search for lower electronic states, 2 runs (1 to 5 atoms): 17 to 51 s each on 8 vCPUs (AMD EPYC, Intel Xeon).", "RPBE single point of a molecule in the DFT code, with a search for lower electronic states, 2 runs (1 to 5 atoms): 8 to 24 s each on 8 vCPUs (AMD EPYC, Intel Xeon).", "HSE06-D3(BJ) single point of a molecule in the DFT code, with a search for lower electronic states, 2 runs (1 to 5 atoms): 10 to 41 s each on 8 vCPUs (AMD EPYC, AMD EPYC 9755).", "rev-vdW-DF2 single point, with a search for lower electronic states (84 atoms): 119 s on 16 vCPUs (Intel Xeon).", "RPBE single point, with a search for lower electronic states (84 atoms): 42 s on 16 vCPUs (AMD EPYC).", "HSE06-D3(BJ) single point, with a search for lower electronic states (84 atoms): 15 s on one H100.", "rev-vdW-DF2 single points on 4 structures in the DFT code, with a search for lower electronic states (85 atoms): 572 s on 16 vCPUs (Intel Xeon).", "RPBE single points on 4 structures in the DFT code, with a search for lower electronic states (85 atoms): 457 s on 16 vCPUs (Intel Xeon).", "HSE06-D3(BJ) single points on 4 structures in the DFT code, with a search for lower electronic states (85 atoms): 68 s on one H100.", "r²SCAN+rVV10 force constants by finite differences in the DFT code, 7 runs (80 to 85 atoms): 779 to 2,122 s each on 16 vCPUs (AMD EPYC, Intel Xeon, Intel Xeon 6975P-C).", "r²SCAN+rVV10 force constants by finite differences in the DFT code, 2 runs (1 to 5 atoms): 24 to 246 s each on 8 vCPUs (AMD EPYC, Intel Xeon).", "search for open lines to the bond with the learned potential PET-MAD and D3(BJ) (85 atoms): 553 s on 16 vCPUs (Intel Xeon).", "r²SCAN+rVV10 search for a direct attack in the DFT code, with the learned potential PET-MAD choosing the steps, 5 runs (85 atoms): 1,666 to 6,767 s each on 16 vCPUs (AMD EPYC, Intel Xeon).", "rev-vdW-DF2 single points on 2 structures in the DFT code, with a search for lower electronic states (85 atoms): 183 s on 16 vCPUs (Intel Xeon).", "RPBE single points on 2 structures in the DFT code, with a search for lower electronic states (85 atoms): 145 s on 16 vCPUs (Intel Xeon).", "HSE06-D3(BJ) single points on 2 structures in the DFT code, with a search for lower electronic states (85 atoms): 36 s on one H100."]}